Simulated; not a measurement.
{"formula": "PtB", "space_group": "P-1", "property": "relaxed structure and formation energy", "method": {"name": "r²SCAN", "program": "our DFT code", "known_error": "On alloys and other crystals with few anions or none in our tests, it missed measured formation enthalpies by 0.05 eV per atom and volumes by 1.5% on average. Its competing phases and elements may have used any of our builds. Put on one zero, their energies agreed within 0.13 meV per atom in nine of ten, but about one magnetic run in fifty ended in another state."}, "notes": ["A learned potential took the relaxation's first steps, and DFT finished it. No distortion of lower symmetry was looked for, except any that an order of spins or orbitals brings, so the crystal may be unstable against one.", "The values with spin–orbit coupling rest on a further run, with no atom moved. All the others leave it out. In our tests on six compounds, our DFT code and VASP differed by 0.01 eV per atom on average in the coupling's effect on the formation energy.", "The hull is built from a list of measured and predicted phases of these elements, in the same method. Most of those were relaxed by a learned potential and then loosely by DFT, which in a few left the potential's cell as it was.", "In our tests the cohesive energies of 22 transition metals missed by 0.4 eV per atom on average, and a compound carries its elements' errors in proportion.", "The states at the Fermi level are averaged over about 0.1 eV.", "The formation energy is relative to fcc Pt and α-rhombohedral B."], "structure": {"cell": {"a": 3.36, "b": 3.521, "c": 4.315, "alpha": 91.05, "beta": 105.99, "gamma": 105.72}, "sites": [["Pt", "2i", 0.1881, 0.217, 0.2902], ["B", "2i", 0.2428, 0.4025, 0.8163]], "relaxed_in": "r²SCAN", "before_relaxation": {"source": "a calculated one from the Alexandria database", "space_group": "P-1", "cell": {"a": 3.355, "b": 3.549, "c": 4.337, "alpha": 91.45, "beta": 105.7, "gamma": 105.37}, "sites": [["Pt", "2i", 0.1894, 0.2167, 0.2901], ["B", "2i", 0.242, 0.4019, 0.8172]]}}, "values": {"formation_energy_eV_per_atom": -0.152, "energy_above_hull_meV_per_atom": 62, "cohesive_energy_eV_per_atom": 6.09, "band_gap_eV": 0.0, "states_at_fermi_level_per_eV_per_atom": 0.2, "unenhanced_sommerfeld_coefficient_mJ_per_K2_per_mol_of_atoms": 0.47, "density_g_per_cm3": 14.55, "volume_Å3_per_atom": 11.75, "magnetic_order": "none", "formation_energy_with_spin_orbit_eV_per_atom": -0.133, "band_gap_with_spin_orbit_eV": 0.0, "states_at_fermi_level_with_spin_orbit_per_eV_per_atom": 0.2, "dimensions_of_bonding": 3, "is_polar": false, "nearest_neighbours_Å": {"B–B": 1.94, "Pt–B": 2.19}, "neighbours": {"Pt": "5 B at 2.19 to 2.29 Å and 3 Pt (1 at 2.68, 1 at 2.70 and 1 at 2.74 Å)", "B": "1 B at 1.94 Å and 5 Pt at 2.19 to 2.29 Å"}, "lowest_mixture_of_other_formulas": [{"formula": "Pt2B", "space_group": "Pnnm", "share_of_atoms": 0.75, "formation_energy_eV_per_atom": -0.285, "structure_is_by_analogy": true}, {"formula": "B", "share_of_atoms": 0.25}], "energy_above_that_mixture_meV_per_atom": 62}, "measured": ["Measured on PtB (hexagonal, P63/mmc): density 17.25 g/cm³ (theoretical density from lattice).", "Measured on PtB (P63/mmc): density 17.253 g/cm³ (X-ray).", "Measured on BPt (P63/mmc): volume 9.91 Å³/atom (diffraction)."], "notes_on_the_results": {"notes": ["Another structure of this formula, one from OQMD in space group P-3m1, lies 53 meV per atom below the crystal. That structure has a formation energy of −0.205 eV per atom and 11.6 Å³ per atom, and is listed with 4 atoms in its primitive cell. On its own mesh of k-points, that structure's gap is zero in r²SCAN.", "Another structure of this formula, one from the Materials Project in space group P6_3/mmc, lies 185 meV per atom above the crystal.", "No lower state came from starting with parallel spins."]}, "run_times": {"relaxation_and_ground_state": ["The learned potential PET-MAD, first guess at the structure, which DFT may not use (4 atoms): 13 s on 4 vCPUs (Intel Xeon).", "Our DFT code, r²SCAN single point, 4 runs (4 atoms): from 10 s (210 k-points, spin-polarised) to 18 s (770 k-points, spin-polarised, light settings) on 4 vCPUs (Intel Xeon), summing to 56 s.", "Our DFT code, r²SCAN relaxation, 3 runs (4 atoms): from 11 s (770 k-points, 9 steps) to 30 s (4,940 k-points, 8 steps) on 16 vCPUs, summing to 55 s.", "Our DFT code, r²SCAN single point with band energies (4 atoms, 1,040 k-points, bands at 2,274 k-points): 10 s on 16 vCPUs (Intel Xeon).", "Our DFT code, r²SCAN single point with density of states (4 atoms, 2,992 k-points): 9 s on 16 vCPUs (AMD EPYC).", "Our DFT code, r²SCAN+SOC single point with density of states (4 atoms, 2,992 k-points): 24 s on 16 vCPUs (AMD EPYC).", "Together these used 31 vCPU-minutes."]}}